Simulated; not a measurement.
{"formula": "RbMnO2", "space_group": "P-1", "property": "magnetic ground state among collinear orders", "method": {"name": "r²SCAN+U (U = 1.7 eV on Mn)", "program": "dft", "known_error": "On oxides and halides with a U in our tests, it told rightly whether a magnet has a net moment or is an antiferromagnet in 158 of 184, missed measured ordered moments by 0.3 μB on average, and gave an order to 10 of 11 that really have none. Its competing phases and elements may have used one too. Put on one zero, their energies agreed within 0.13 meV per atom in nine of ten, but about one magnetic run in fifty ended in another state."}, "notes": ["The moments are spins alone, and a site's is that within a sphere whose radius is about 0.4 of its atom's shortest bond.", "A label such as Mn1 counts that element's sites, in the structure's order.", "In our tests on oxides, the gap in r²SCAN with a U missed measured ones by 0.5 eV on average, and was about as often too wide as too narrow."], "caution": "Some of these results are doubtful; see the notes after them.", "structure": {"cell": {"a": 6.564, "b": 7.725, "c": 8.498, "alpha": 77.54, "beta": 88.49, "gamma": 78.83}, "sites": [["Rb", "2i", 0.0191, 0.457, 0.2673], ["Rb", "2i", 0.1535, 0.1113, 0.6185], ["Rb", "2i", 0.1724, 0.1291, 0.0288], ["Mn", "2i", 0.4016, 0.6729, 0.0487], ["Mn", "2i", 0.404, 0.6764, 0.3816], ["Mn", "2i", 0.4156, 0.6777, 0.7144], ["O", "2i", 0.2128, 0.763, 0.2007], ["O", "2i", 0.2277, 0.7686, 0.5365], ["O", "2i", 0.2284, 0.7772, 0.8626], ["O", "2i", 0.3888, 0.3807, 0.4464], ["O", "2i", 0.3897, 0.382, 0.1075], ["O", "2i", 0.3968, 0.3734, 0.7794]], "relaxed_in": "r²SCAN+U (U = 1.7 eV on Mn)", "starting_structure": "a calculated one from the Materials Project"}, "values": {"magnetic_order": "antiferromagnetic", "kind_of_order_is_decided_in_this_method": true, "net_moment_μB_per_formula_unit": 0.0, "site_moments_μB": {"Mn1": [3.24, -3.24], "Mn2": [3.24, -3.24], "Mn3": [3.23, -3.23], "O4": [0.05, -0.05], "O5": [0.07, -0.07], "O6": [0.06, -0.06]}, "list_of_orders": [{"order": "the ground state's order (spins opposed in all of the Mn2–Mn3 pairs at 2.84 Å, all of the Mn1–Mn1 pairs at 3.05 Å, all of the Mn2–Mn3 pairs at 5.21 Å and all of the Mn2–Mn2 pairs at 6.49 Å)", "energy_meV_per_magnetic_atom": -51}, {"order": "spins opposed in all of the Mn2–Mn3 pairs at 2.84 Å, all of the Mn1–Mn1 pairs at 3.05 Å, all of the Mn2–Mn3 pairs at 5.21 Å and none of the Mn2–Mn2 pairs at 6.49 Å", "energy_meV_per_magnetic_atom": -51}, {"order": "spins opposed in all of the Mn2–Mn3 pairs at 2.84 Å, all of the Mn1–Mn1 pairs at 3.05 Å, none of the Mn2–Mn3 pairs at 5.21 Å and all of the Mn2–Mn2 pairs at 6.49 Å", "energy_meV_per_magnetic_atom": -50}, {"order": "parallel spins", "energy_meV_per_magnetic_atom": 0}]}, "ground_state": {"method": "r²SCAN+U", "program": "dft", "energy_above_hull_meV_per_atom": 0}, "notes_on_the_results": {"notes": ["By their coarse meshes of k-points, the list's energies can be several meV off.", "Spins are opposed in all of the Mn1–Mn3 pairs at 2.83 Å and in all of the Mn2–Mn3 pairs at 2.83 Å. The spins form alternating (1 0 −1) layers, 1.8 Å apart.", "This is the lowest state found from 43 collinear starts. The list's distances and energies, per Mn, are from rougher runs with fewer k-points, on the structure relaxed from parallel spins. With the two compared states relaxed and with the full k-points, this state lies 53 meV per Mn below parallel spins. The list leaves out further states, from −50 up.", "The electrons with a U may settle in several states, and this is the lowest that a search found in this cell."]}}